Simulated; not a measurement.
{"formula": "Gd5In3O", "space_group": "I4/mcm", "property": "electric field gradients and quadrupole couplings", "method": {"name": "r²SCAN", "program": "dft", "known_error": "In our tests on 74 crystals, none a known magnet or with a U, 83 quadrupole couplings lay typically 10% from the measured ones, but small ones can be far off, and in four salts with nearly degenerate d orbitals Fe's Mössbauer splittings were mostly 1.6 to 3 times too large."}, "notes": ["The gradients are for atoms at rest. Vzz is the tensor's principal value of largest size. A coupling is the size of eQVzz/h, for the isotope's tabulated quadrupole moment Q (Stone, IAEA, INDC(NDS)-0833, 2021). A site's number counts its element's sites in the structure's order.", "Spin–orbit coupling is left out, which can move the gradients at and beside Gd and In. In our tests it moved some heavy elements' by next to nothing, and Bi's in Bi₂Se₃ by over half.", "The gradient at Gd1 and Gd2 is less sure than the known error says: in our tests on three metals, Gd's was 0.4 to 1.6 times the measured one.", "The remaining notes are on the crystal's structure and ground state.", "r²SCAN can choose the wrong magnetic order in a metal."], "caution": "Some of these results are doubtful; see the notes after them.", "structure": {"cell": {"a": 8.217, "c": 14.377}, "sites": [["Gd", "4c", 0, 0, 0], ["Gd", "16l", 0.1541, 0.6541, 0.155], ["In", "4a", 0, 0, 0.25], ["In", "8h", 0.3677, 0.8677, 0], ["O", "4b", 0, 0.5, 0.25]], "relaxed_in": "r²SCAN", "starting_structure": "a guess, made by putting other elements into another crystal's structure, and relaxing or resizing it with learned potentials"}, "values": {"sites": {"Gd1": {"Vzz_1e21_V_per_m2": 12.4, "asymmetry": 0.0, "isotope": "155Gd", "quadrupole_coupling_size_MHz": 381, "highest_NQR_line_MHz": 191}, "Gd2": {"Vzz_1e21_V_per_m2": -15.4, "asymmetry": 0.29, "isotope": "155Gd", "quadrupole_coupling_size_MHz": 472, "highest_NQR_line_MHz": 239}, "In1": {"Vzz_1e21_V_per_m2": 5.57, "asymmetry": 0.0, "Vzz_axis": "along c (towards a neighbouring Gd)", "isotope": "115In", "quadrupole_coupling_size_MHz": 104, "highest_NQR_line_MHz": 17.3}, "In2": {"Vzz_1e21_V_per_m2": 10.9, "asymmetry": 0.3, "Vzz_axis": "at right angles to c (towards a neighbouring In)", "isotope": "115In", "quadrupole_coupling_size_MHz": 204, "highest_NQR_line_MHz": 33.8}, "O": {"Vzz_1e21_V_per_m2": -0.04, "asymmetry": 0.37, "isotope": "17O", "quadrupole_coupling_size_MHz": 0.026, "highest_NQR_line_MHz": 0.008}}}, "ground_state": {"method": "r²SCAN", "program": "dft", "energy_above_hull_meV_per_atom": 0, "magnetic_order": "antiferromagnetic"}, "notes_on_the_results": {"notes": ["By Löwdin's projections, In1's p orbital along the axis of Vzz holds 0.88 electrons, and the two across it 0.93 each on average; In2's p orbital along the axis of Vzz holds 0.72 electrons, and the two across it 0.92 each on average. These counts move charge from anions to cations, so they compare only between sites with like neighbours, and to about 0.03 electron. In our tests an imbalance of under 0.2 electron followed the gradient poorly.", "At Gd1, Gd2 and O, a coarser mesh of k-points may change the gradient by up to a quarter, or by 0.04 × 10²¹ V/m² where it is small.", "The gradients are those of the magnetic state, whose order, uneven filling of the orbitals or slight distortion can give a site a gradient or an asymmetry that the structure's symmetry forbids. Where it makes a site's atoms differ, the largest is given. Vzz runs from +2.99 to +5.57 at In1. An NQR line leaves out the hyperfine field of that order, which would split it.", "The remaining notes are on the crystal's structure and ground state.", "In its magnetic order, a distortion shifts atoms by up to 0.01 Å, which is averaged out in the structure that is given."]}, "run_times": {"this_property": ["r²SCAN single point with electric field gradients, 2 runs (36 atoms, spin-polarised): 2.1 min (75 k-points) and 3.6 min (100 k-points) on 16 vCPUs (AMD EPYC).", "r²SCAN single point (36 atoms, 100 k-points, spin-polarised): 5.0 min on 16 vCPUs (AMD EPYC).", "Together these used 2.9 vCPU-hours."]}}